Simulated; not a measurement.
{"formula": "CaCdO2", "space_group": "P4/mmm", "property": "refractive index and optical absorption", "method": {"name": "r²SCAN by independent particles, moved to HSE06's gap, without excitons, local fields, phonons or spin–orbit coupling", "program": "dft", "known_error": "In our tests on 54 crystals with direct gaps over 1.2 eV, it missed the refractive index measured below the gap by 3% on average, while Abbe numbers were about a quarter too high, and absorption near the edge was often only half the measured."}, "notes": ["The onsets share the error of HSE06's gap. In our tests on 31 oxides and halides of Zn, Cd, Ga, In, Ge, Sn or Sb, HSE06's gap was nearly always narrower than the measured one, by 0.55 eV on average.", "The remaining notes are on the crystal's structure and ground state.", "The gap of an oxide of Zn, Cd, In or tetravalent Sn in r²SCAN is often half the real one."], "caution": "Some of these results are doubtful; see the notes after them.", "values": {"refractive_index_at_long_wavelengths": 2.05, "electronic_permittivity": 4.21, "refractive_index_at_589_nm": 2.13, "refractive_index_at_589_nm_by_polarisation": {"across c": 2.13, "along c": 2.14}, "birefringence_at_long_wavelengths": 0.006, "birefringence_at_589_nm": 0.009, "abbe_number": null, "onset_of_direct_absorption_at_1_per_μm_eV": 2.84, "onset_above_band_gap_eV": 1.05, "onset_of_direct_absorption_at_10_per_μm_eV": 3.95, "direct_absorption_at_589_nm_per_μm": 0, "efficiency_of_an_ideal_solar_cell_0.5_μm_thick_by_direct_absorption_percent": 3.8}, "structure": {"cell": {"a": 3.358, "c": 4.737}, "sites": [["Ca", "1a", 0, 0, 0], ["Cd", "1d", 0.5, 0.5, 0.5], ["O", "1b", 0, 0, 0.5], ["O", "1c", 0.5, 0.5, 0]], "relaxed_in": "r²SCAN", "starting_structure": "a calculated one from the Materials Project"}, "ground_state": {"method": "r²SCAN", "program": "dft", "energy_above_hull_meV_per_atom": 2, "magnetic_order": "none"}, "notes_on_the_results": {"notes": ["Every transition is moved up by 0.93 eV, which makes the least direct gap 2.78 eV, as in HSE06. The band gap in HSE06 is 1.79 eV, and without phonons nothing is absorbed between the two.", "The transition across r²SCAN's least direct gap, at Γ, is allowed: its Kane energy 2|p|²/m is 2.44 eV, as a mean over polarisations (3.7 across c and 0.00 along c). That is summed over the 2 transitions within about 0.03 eV of the lowest. Another strong transition lies only 0.12 eV higher, and isn't counted.", "Some polarisation reaches 1 per μm at 2.81 eV, and at 2.91 eV all of them do, a spread of 0.10 eV. By axis, it is first reached at 2.81 eV across c and 2.91 eV along c.", "Up to 10 eV, the mean ε₂, smoothed by 0.1 eV, has peaks of 3.7 at 6.8 eV and 5.0 at 8.4 eV.", "The mean index rises by 0.0788 from 656 to 486 nm, for an Abbe number of 14.4, which doesn't count, since with phonons the crystal would absorb some of that light across its indirect gap.", "Sunlight (AM1.5G) offers 20.0 mA/cm² above the band gap of 1.79 eV, of which a film 500 nm thick on a mirror, with no reflection at its front, absorbs 2.8 by direct transitions. With only the radiative loss of a perfect absorber with that gap, a film's efficiency would be 3.8%. With so indirect a gap a real film also absorbs with a phonon's help, as silicon does, and could be far more efficient."]}, "run_times": {"this_property": ["HSE06 single point (4 atoms, 256 k-points): 5 s on 16 vCPUs (AMD EPYC).", "r²SCAN single point with independent-particle optics (4 atoms, 294 k-points, 147-point k-mesh for the optics, 39 bands, k·p interpolation between the k-points): 10 s on 4 vCPUs (AMD EPYC).", "r²SCAN single point with independent-particle optics (4 atoms, 294 k-points, 1 k-point for the optics, 12 empty bands): 3 s on 4 vCPUs (AMD EPYC).", "Together these used 2.2 vCPU-minutes."]}}